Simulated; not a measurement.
{"formula": "Sc3TlB", "space_group": "Pm-3m", "property": "electron–phonon coupling and superconductivity", "method": {"name": "Harmonic phonons and their coupling to the electrons by linear response in r²SCAN, without spin–orbit coupling, and then the isotropic Eliashberg equations, with an assumed μ* of 0.13, the conventional value (arXiv:cond-mat/9604124), which we take at the phonons' root mean square energy", "program": "dft", "known_error": "In our tests on 39 superconductors it gave 0.3 to 5.5 times the measured transition temperature, and typically 1.3 times, on 20 its λ was typically 1.5 times the value inferred from experiment, and a few metals that hardly superconduct, or don't, got transitions of up to 12 K."}, "notes": ["The mesh of phonons stands for a supercell 14 Å wide. The electrons' smearing of 0.4 eV, with which the phonons were calculated, can hide a weak charge-density wave. For the sums over the Fermi surface, the phonons and their coupling were interpolated onto a much denser mesh.", "Spin fluctuations are left out, and if they are strong here they would lower the transition, or remove it. Spin–orbit coupling is left out, which may matter with Tl.", "Our own script gets the gap at 0 K, which is Δ and not 2Δ, from the isotropic transition by Mitrović's fit, the coherence length from that gap, and the penetration depth from λ and the plasma energy, as means over directions for a crystal without defects."], "values": {"electron_phonon_coupling_lambda": 0.6, "lambda_by_the_element_that_moves": {"Sc": 0.4, "Tl": 0.09, "B": 0.11}, "three_lowest_branches_share_of_lambda_percent": 16, "most_strongly_coupled_share_of_the_zone_that_gives_half_of_lambda_percent": 43, "superconducting_temperature_K": 3.0, "superconducting_temperature_at_other_mu_star_K": {"0.10": 4.5, "0.16": 1.9}, "superconducting_temperature_anisotropic_K": 3.1, "superconducting_temperature_by_mcmillans_formula_K": 3.6, "superconducting_temperature_by_allen_and_dynes_formula_K": 3.7, "superconducting_gap_meV": 0.46, "gap_spread_percent": 45, "london_penetration_depth_nm": 87, "coherence_length_nm": 82, "sommerfeld_coefficient_with_phonon_enhancement_mJ_per_K2_per_mol_of_formula_units": 15, "states_of_both_spins_at_fermi_level_per_eV_per_atom": 0.79, "plasma_energy_eV": 2.9, "root_mean_square_fermi_speed_1e6_m_per_s": 0.29, "coupling_weighted_logarithmic_mean_phonon_energy_meV": 19, "coupling_weighted_root_mean_square_phonon_energy_meV": 31, "lambda_times_mean_square_phonon_energy_meV2": 560, "phonon_energy_below_which_half_of_lambda_lies_meV": 19, "highest_phonon_energy_meV": 65}, "structure": {"cell": {"a": 4.674}, "sites": [["Sc", "3c", 0, 0.5, 0.5], ["Tl", "1a", 0, 0, 0], ["B", "1b", 0.5, 0.5, 0.5]], "relaxed_in": "r²SCAN", "starting_structure": "a calculated one from the Materials Project"}, "ground_state": {"method": "r²SCAN", "program": "dft", "energy_above_hull_meV_per_atom": 70, "magnetic_order": "none"}, "notes_on_the_results": {"notes": ["The anisotropic transition temperature is from equations that let the gap vary over the Fermi surface, and follow the density of states away from the Fermi level. At a quarter of that temperature, the middle 90% of the states at the Fermi level have gaps of 0.33 to 0.54 meV, a spread of 45% of their mean.", "With an eighth of the points on the mesh for the Fermi surface, λ comes out within 1%, and the transition within 0.1 K. The full mesh's density of states is within 3% of the converged one. The phonons' own mesh wasn't refined. The phonons were calculated directly at none of the wavevectors that would double the primitive cell, so an instability there could be missed."]}, "run_times": {"this_property": ["r²SCAN single point, 2 runs (5 atoms): 2 s (5×5×5 k-mesh) and 5 s (864 k-points) on 4 vCPUs.", "r²SCAN relaxation (5 atoms, 500 k-points, 2 steps): 4 s on 4 vCPUs (Intel Xeon 6975P-C).", "r²SCAN DFPT electron–phonon coupling with its ground state, Boltzmann resistivity and Eliashberg equations (5 atoms, 9×9×9 k-mesh, 3×3×3 q-mesh, 22×22×22 fine k- and q-mesh): 6.4 min on 16 vCPUs (Intel Xeon).", "Together these used 1.7 vCPU-hours."]}}